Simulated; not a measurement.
{"formula": "CsSeCN", "space_group": "Pnma", "property": "point defect", "of": {"defect": "Se vacancy"}, "method": {"name": "r²SCAN+rVV10 supercell at one k-point, searched from several starting structures in PBEsol, corrected for its size, and set against HSE06's band edges", "program": "VASP 6.6.1, with our DFT code for the band edges and the permittivity, and pydefect 0.10.1 for the correction"}, "notes": ["The remaining notes are on the crystal's structure and ground state.", "The gap in r²SCAN+rVV10 is typically 20 to 30% too narrow, by our tests."], "caution": "Some of these results are doubtful; see the notes after them.", "values": {"stable_charges": null, "transition_levels": null, "formation_energy_with_fermi_level_at_valence_band_top_eV": null, "formation_energy_with_fermi_level_in_mid_gap_eV": null}, "structure": {"cell": {"a": 8.086, "b": 6.3, "c": 8.483}, "sites": [["Cs", "4c", 0.1803, 0.25, 0.1147], ["C", "4c", 0.1828, 0.25, 0.5564], ["N", "4c", 0.2968, 0.25, 0.4703], ["Se", "4c", 0.0156, 0.25, 0.6939]], "relaxed_in": "r²SCAN+rVV10", "starting_structure": "a calculated one from the Open Quantum Materials Database"}, "ground_state": {"method": "r²SCAN+rVV10", "program": "our DFT code", "energy_above_hull_meV_per_atom": 125, "magnetic_order": "none"}, "notes_on_the_results": {"notes": ["Charges from −4 to −6 were calculated, in a supercell of 48 atoms whose images lie 10.3 Å apart. There, at one mean-value k-point, away from Γ, VASP relaxed two defect structures with PBEsol, and then, with r²SCAN+rVV10, the best at each charge that the defect held. A relaxation stops, often at its first step in the second functional, once it is predicted to gain under 4 meV more in the first or 8 meV in the second, and that gain is counted. One that runs out of steps may have up to 50 meV left. The size correction (after Kumagai and Oba) uses a static permittivity of 4.5 to 5.8 by axis.", "The band edges are HSE06's, by our DFT code, 4.9 eV apart. Aligned by the mean electrostatic potential, HSE06's valence-band top lies 0.34 eV below r²SCAN+rVV10's, and its conduction-band bottom 0.37 eV above r²SCAN+rVV10's, whose gap is 4.22 eV with the supercell's settings. Unless it is said below, a deep level stays put while those edges move, so its depth changes by that edge's shift.", "The defect's levels aren't settled, since at a charge of −4 and −6 the whole cell rearranged.", "These further numbers aren't settled. States at a charge of −4 and −6 aren't counted, since the whole cell rearranged. If they are counted, then by r²SCAN+rVV10's own states, at −4 and −6, (−4/−6) lies 0.53 eV below the conduction-band bottom. The formation energy in mid-gap is then 6.68 eV, under the conditions of growth that favour the defect most."], "on_the_method": {"known_error": "This sort of defect wasn't checked systematically, but donors' levels deeper than 0.1 eV were 0.4 eV from measured ones on average, and anion vacancies' 0.6 eV; formation energies were 0.5 eV off for Schottky and Frenkel pairs, nearly all in halides, and a like calculation of neutral oxygen vacancies was 0.8 eV off."}}, "run_times": {"this_property": ["Our DFT code, r²SCAN single point, 2 runs (16 atoms): 10 s (24 k-points) and 20 s (96 k-points) on 4 vCPUs (AMD EPYC).", "Our DFT code, r²SCAN single point with band energies (16 atoms, 24 k-points, bands at 58 k-points): 13 s on 16 vCPUs (AMD EPYC).", "Our DFT code, r²SCAN single point with band energies, 3 runs (16 atoms, 24 k-points): from 13 s (bands at 17 k-points) to 22 s (bands at 28 k-points) on 4 vCPUs (AMD EPYC), summing to 49 s.", "Our DFT code, HSE06 single point with band energies (16 atoms, 3×3×3 k-mesh, bands at 2 k-points): 1.8 min on 16 vCPUs (AMD EPYC).", "Our DFT code, r²SCAN single point with band energies (16 atoms, 54 k-points, bands at 4 k-points): 22 s on 4 vCPUs (AMD EPYC).", "Our DFT code, r²SCAN DFPT Γ-point phonons, permittivity and Born charges with their ground state (16 atoms, 24 k-points, further k-points of its own for the field's response): 46 s on 16 vCPUs (AMD EPYC).", "pydefect, finite-size charge corrections, 5 runs: 2 to 3 s each on 4 vCPUs (AMD EPYC), summing to 13 s.", "Its runs, timed or not, include those on the perfect crystal, and any on an element, but not those behind its hull of competing phases."]}}